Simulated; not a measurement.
{"material": "amorphous LaAlO₃", "defect": "C in place of Al", "method": "These results are calculated by density functional theory, in the hybrid HSE06 unless a key names another functional. The film is modelled by 6 periodic cells, with no surface, which were chosen from 8 for a low energy and a wide gap. First the learned potential PET-MAD-S 1.6 quenched them from the melt at about 60 K/ps, with springs to keep hot anions from pairing. r²SCAN then aged each by keeping whichever of over 100 local disturbances lowered it, and r²SCAN+rVV10 relaxed it to zero stress. Plain r²SCAN then relaxed its atoms once more. Each site is a random Al atom of a cell. The film only relaxes about the defect, and isn't melted or annealed with it, so an impurity that was there during growth may be bonded otherwise. Our plane-wave PAW DFT code relaxed each charge at fixed volume and spin, first in r²SCAN (500 eV) from distorted starts and from the neighbouring charges' structures, and then in HSE06 (450 eV) from the best of those, at the k-point (¼, ¼, ¼), with Γ too for the band edges. Spin–orbit coupling and zero-point motion are left out. Charged cells have Kumagai and Oba's correction, and vertical levels that of Gake et al., both in our own code, with the film's dielectric constants from perturbation theory in r²SCAN, at Γ in one to three of its cells.", "known_error": "In our tests, mostly on vacancies, H and main-group guests in oxides and nitrides, a site's thermodynamic level in HSE06 moved by 0.05 eV in VASP at the same structures (root mean square), by 0.2 in a cell four times as large, and by 0.2 with 60% more starts, which moved a mean of six sites by 0.1. Most hardly moved, and a few by 1 eV or more. Those starts moved HSE06's vertical levels by 0.4 eV, and formation energies in both HSE06 and r²SCAN by 0.2, apart from two sites in Si₃N₄. Where we compared them, HSE06's gaps of such cells lay from about 1.5 eV under measured ones (SiO₂ and AlN) to about 1 over (Nb₂O₅), so whether a level near an edge is in a real film's gap isn't settled.", "check_against_measurements": "In HSE06, eleven vertical levels in amorphous oxides were 0.9 eV from measured absorption, photoemission and detrapping energies (root mean square), which misses our bar of 0.6, though an absorption also has the attraction that these leave out. The error in a change was 1.2 eV, against 2.1 for predicting none. HSE06's thermodynamic levels in two silicate glasses failed against redox potentials in melts: under 80% of pairs were in order, and changes were worse than predicting none. A melt compensates each charge and these cells don't, and the errors follow the defect's charge, by about 1 eV for each unit.", "definitions": "A level is the Fermi level at which two relaxed charges are equal in energy, whatever barrier lies between them. A vertical level keeps the atoms of its first charge, and has no attraction between electron and hole. Each method's edges are its own highest filled and lowest empty levels of the same cell with nothing added. They can be tail states, and they and the film's own traps can lie on the miscoordinated atoms that a fast quench leaves. U is the level at which a charge gains an electron less that at which it loses one. It is given only at sites where every carrier is on or beside the defect, and the spin on the C changes in both steps with no bond between anions made or broken, so its mean needn't be the difference of the mean levels. A carrier counts as spread if under about half of it lies in a sphere of 15 atoms' volume. So small a cell can't hold a shallow, hydrogen-like state. A state with no unpaired electron is spin-restricted. Each method has its own state of each charge, which is the lowest that it found, except that one with a spread carrier has to be 0.7 eV lower to count, and one with a carrier trapped elsewhere 0.5 eV. Charges that weren't tried can be lower, as the film itself can trap further carriers. A bond is any contact within 0.45 Å of the covalent radii's sum that no third atom bridges at over 80°. Formation energies have the Fermi level at the method's own valence edge, and exchange atoms with graphite and fcc Al. They leave out what the glass itself gained, where undoing the defect shows a gain. If the C held all the change, its formal valence would be the charge plus 3. An atom's spin or share is that in its Voronoi cell.", "charges_tried": ["+1", "0", "−1"], "site": "4 of 6", "place_angstrom": [9.24, 3.97, 4.76], "bonds_of_the_Al_that_was_there_in_r2scan": "O at 1.75, O at 1.75, O at 1.77, O at 1.78 Å", "the_host_cells_atoms_by_number_of_bonds_in_r2scan": {"Al": {"4": 18, "5": 3}, "La": {"5": 1, "6": 6, "7": 10, "8": 4}, "O": {"3": 24, "4": 37, "5": 2}}, "structure_before_relaxing_made_from_the_r2scan_host": {"lattice_angstrom": [[11.902, 0.351, 0.035], [0.346, 11.219, -0.423], [0.026, -0.409, 11.36]], "positions_angstrom": {"Al1": [9.3, 8.89, 8.03], "Al2": [11.75, 7.16, 7.25], "Al3": [11.86, 4.49, 6.2], "Al4": [4.35, 1.67, 6.8], "Al5": [8.43, 8.56, 0.82], "Al6": [2.98, 4.96, 9.39], "Al7": [7.0, 9.37, 9.69], "Al8": [3.85, 4.18, 2.3], "Al9": [6.9, 2.57, 5.66], "Al10": [3.5, 7.81, 3.26], "Al11": [11.81, 8.93, 9.89], "Al12": [4.44, 10.61, 8.64], "Al13": [4.52, 2.49, 10.44], "Al14": [7.47, 3.2, 0.11], "Al15": [6.92, 3.77, 2.6], "Al16": [11.14, 1.96, 3.05], "Al17": [2.06, 10.48, 10.51], "Al18": [3.44, 1.39, 0.8], "Al19": [4.9, 1.44, 3.65], "Al20": [9.99, 2.93, 9.36], "La21": [5.13, 9.78, 1.43], "La22": [1.77, 1.89, 4.65], "La23": [2.36, 7.33, 0.39], "La24": [8.06, 5.72, 7.54], "La25": [3.8, 4.68, 5.91], "La26": [9.76, 8.42, 4.97], "La27": [6.03, 10.13, 5.41], "La28": [9.62, 0.05, 11.1], "La29": [11.67, 9.86, 2.2], "La30": [1.97, 9.15, 6.77], "La31": [8.18, 0.57, 3.15], "La32": [9.5, 5.98, 2.02], "La33": [11.05, 5.88, 10.09], "La34": [6.25, 5.96, 11.46], "La35": [5.01, 7.25, 8.21], "La36": [10.38, 0.74, 6.16], "La37": [7.34, 1.38, 8.5], "La38": [1.22, 1.65, 8.37], "La39": [0.93, 6.02, 3.69], "La40": [6.2, 6.78, 4.0], "La41": [1.05, 3.59, 0.58], "O42": [6.67, 6.02, 9.24], "O43": [5.27, 9.36, 9.53], "O44": [6.36, 11.12, 3.05], "O45": [8.87, 2.27, 10.58], "O46": [7.46, 8.31, 5.11], "O47": [4.96, 0.54, 7.99], "O48": [7.23, 2.28, 1.58], "O49": [0.37, 2.91, 2.79], "O50": [3.19, 5.73, 7.82], "O51": [6.2, 2.88, 10.28], "O52": [7.64, 4.69, 0.99], "O53": [12.26, 10.57, 10.26], "O54": [4.11, 6.01, 10.33], "O55": [9.74, 10.0, 6.77], "O56": [2.66, 10.66, 8.82], "O57": [8.08, 4.72, 3.63], "O58": [3.86, 3.14, 0.79], "O59": [9.28, 10.05, 1.13], "O60": [11.23, 5.34, 0.81], "O61": [9.39, 4.5, 8.97], "O62": [1.52, 5.15, 10.35], "O63": [2.8, 2.41, 6.84], "O64": [12.05, 8.43, -0.02], "O65": [2.43, 5.17, 1.93], "O66": [9.97, 7.36, 7.38], "O67": [11.64, 3.03, 9.91], "O68": [3.3, 3.22, 9.47], "O69": [9.7, 1.56, 8.29], "O70": [3.51, 6.43, 4.32], "O71": [8.2, 3.64, 6.13], "O72": [6.38, 2.58, 3.97], "O73": [10.9, 7.7, 3.02], "O74": [7.8, 10.93, 9.62], "O75": [3.91, 0.74, 2.31], "O76": [11.94, 5.48, 7.62], "O77": [9.17, 7.18, 0.04], "O78": [2.93, 9.75, 0.13], "O79": [1.45, 4.36, 5.23], "O80": [5.48, 4.82, 2.44], "O81": [4.25, 0.88, 5.23], "O82": [11.83, 2.78, 6.47], "O83": [4.68, 8.94, 3.89], "O84": [0.63, 7.84, 8.44], "O85": [10.08, 10.42, 3.91], "O86": [5.85, 6.05, 6.28], "O87": [10.1, 9.11, 9.56], "O88": [4.31, 0.71, 10.6], "O89": [1.86, 8.15, 2.77], "O90": [4.45, 7.54, 1.73], "O91": [7.6, 8.51, 8.27], "O92": [3.75, 3.02, 3.64], "O93": [6.97, 8.97, -0.08], "O94": [0.71, -0.14, 6.87], "O95": [4.27, 9.36, 7.08], "O96": [5.56, 2.94, 6.74], "O97": [7.63, 7.64, 2.16], "O98": [1.78, 1.26, 0.33], "O99": [10.35, 1.06, 1.81], "O100": [12.06, 0.73, 3.94], "O101": [12.3, 7.82, 5.73], "O102": [7.41, 0.93, 6.06], "O103": [10.54, 5.09, 5.1], "O104": [9.74, 2.4, 4.11], "C105": [9.24, 3.97, 4.76]}}, "gap_in_hse06_ev": 5.37, "gap_in_r2scan_ev": 4.31, "levels": [{"charges": "+1/0", "above_valence_edge_in_hse06_ev": 4.42, "below_conduction_edge_in_hse06_ev": 0.95, "above_valence_edge_in_r2scan_ev": 3.49}, {"charges": "0/−1", "above_valence_edge_in_hse06_ev": 3.72, "below_conduction_edge_in_hse06_ev": 1.65, "above_valence_edge_in_r2scan_ev": 2.95}, {"charges": "+1/−1", "above_valence_edge_in_hse06_ev": 4.07, "below_conduction_edge_in_hse06_ev": 1.3, "above_valence_edge_in_r2scan_ev": 3.22}], "vertical_levels": [{"from_charge": "0", "to_charge": "+1", "above_valence_edge_in_hse06_ev": 1.91, "below_conduction_edge_in_hse06_ev": 3.47}, {"from_charge": "0", "to_charge": "−1", "above_valence_edge_in_hse06_ev": 5.78, "below_conduction_edge_in_hse06_ev": -0.41, "notes_on_hse06": ["Here it lies within the conduction band."]}, {"from_charge": "−1", "to_charge": "0", "above_valence_edge_in_hse06_ev": 0.89, "below_conduction_edge_in_hse06_ev": 4.48}], "u_by_charge_in_hse06_ev": {"0": -0.7}, "states_in_hse06": [{"charge": "+1", "unpaired_electrons": 0, "lowest_of_the_charges_tried_at_fermi_levels": "below 4.07 eV", "formation_energy_in_r2scan_ev": 4.48, "correction_included_in_hse06_ev": 0.05, "bonds_of_the_added_C": "O at 1.39, O at 1.39, O at 1.41, O at 1.42 Å", "other_minima": [{"uncorrected_energy_over_this_in_hse06_ev": 0.1, "unpaired_electrons": 0}], "unpaired_electrons_tried_in_either_method": [0], "starts": {"HSE06": 2, "r²SCAN": 8}, "largest_force_ev_per_angstrom": 0.018, "relaxed_positions_of_atoms_that_moved_over_0.15_angstrom": {"Al3": [11.69, 4.38, 6.13], "O57": [8.38, 4.39, 3.64], "O69": [9.58, 1.7, 8.16], "O71": [8.32, 3.64, 5.76], "O76": [11.72, 5.46, 7.48], "O79": [1.28, 4.36, 5.17], "O99": [10.24, 1.08, 1.93], "O100": [11.97, 0.84, 4.02], "O103": [10.19, 4.69, 5.02], "O104": [9.65, 2.57, 4.23], "C105": [9.16, 3.82, 4.67]}}, {"charge": "0", "unpaired_electrons": 1, "carriers": "on or beside the defect", "formation_energy_in_r2scan_ev": 7.97, "bonds_of_the_added_C": "O at 1.35, O at 1.36, O at 1.38 Å", "atoms_with_most_spin": [{"atom": "C105", "spin": 0.57}, {"atom": "O104", "spin": 0.1, "from_the_added_atom_angstrom": 1.4, "bonds": "C at 1.38, Al at 1.89, La at 2.70, La at 2.85 Å"}, {"atom": "O71", "spin": 0.1, "from_the_added_atom_angstrom": 1.4, "bonds": "C at 1.36, Al at 1.78, La at 2.67 Å"}], "unpaired_electrons_tried_in_either_method": [1], "starts": {"HSE06": 1, "r²SCAN": 17}, "largest_force_ev_per_angstrom": 0.007, "relaxed_positions_of_atoms_that_moved_over_0.15_angstrom": {"Al3": [11.92, 4.37, 6.32], "Al9": [6.98, 2.56, 5.52], "La38": [1.41, 1.61, 8.41], "O57": [7.75, 5.02, 3.54], "O60": [11.09, 5.19, 0.76], "O63": [2.93, 2.48, 6.8], "O67": [11.69, 2.9, 9.84], "O69": [9.61, 1.67, 8.14], "O71": [8.39, 3.61, 5.85], "O80": [5.41, 4.84, 2.22], "O82": [12.08, 2.67, 6.59], "O83": [4.55, 9.08, 3.84], "O96": [5.74, 2.95, 6.69], "O99": [10.26, 1.15, 1.94], "O102": [7.46, 0.92, 5.89], "O103": [10.39, 4.52, 5.32], "O104": [9.69, 2.59, 4.23], "C105": [9.63, 3.42, 5.33]}}, {"charge": "−1", "unpaired_electrons": 0, "carriers": "on or beside the defect", "lowest_of_the_charges_tried_at_fermi_levels": "above 4.07 eV", "formation_energy_in_r2scan_ev": 10.92, "correction_included_in_hse06_ev": 0.16, "bonds_of_the_added_C": "O at 1.30, O at 1.33, La at 2.77 Å", "other_minima": [{"uncorrected_energy_over_this_in_hse06_ev": 0.3, "unpaired_electrons": 0}], "unpaired_electrons_tried_in_either_method": [0, 2], "starts": {"HSE06": 2, "r²SCAN": 26}, "largest_force_ev_per_angstrom": 0.033, "relaxed_positions_of_atoms_that_moved_over_0.15_angstrom": {"Al3": [11.89, 4.41, 6.44], "La24": [8.04, 5.88, 7.66], "La32": [9.38, 5.91, 2.11], "La36": [10.31, 0.93, 6.12], "O57": [7.75, 5.01, 3.57], "O60": [11.1, 5.2, 0.82], "O71": [8.15, 3.85, 6.1], "O73": [10.86, 7.56, 3.14], "O79": [1.28, 4.39, 5.26], "O80": [5.37, 4.84, 2.3], "O82": [12.02, 2.71, 6.61], "O99": [10.52, 0.93, 1.72], "O103": [10.14, 4.63, 5.86], "O104": [9.69, 2.1, 4.0], "C105": [9.44, 3.56, 6.06]}}]}